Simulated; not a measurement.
{"formula": "SrCa5Ag6", "space_group": "P2/m", "property": "relaxed structure and formation energy", "method": {"name": "r²SCAN", "program": "dft", "known_error": "On alloys and other crystals with few anions or none in our tests, it missed measured formation enthalpies by 0.05 eV per atom and volumes by 1.5% on average. Its competing phases and elements may have used any of our builds. Put on one zero, their energies agreed within 0.13 meV per atom in nine of ten, but about one magnetic run in fifty ended in another state."}, "notes": ["A learned potential took the relaxation's first steps, and DFT finished it. No distortion of lower symmetry was looked for, except any that an order of spins or orbitals brings, so the crystal may be unstable against one.", "The hull is built from a list of measured and predicted phases of these elements, in the same method. Most of those were relaxed by a learned potential and then loosely by DFT, which in a few left the potential's cell as it was.", "In our tests the cohesive energies of 22 transition metals missed by 0.4 eV per atom on average, and a compound carries its elements' errors in proportion.", "The states at the Fermi level are averaged over about 0.1 eV.", "A label such as Ca1 counts that element's sites, in the structure's order.", "The formation energy is relative to fcc Sr (ferromagnetic in r²SCAN, unlike the real metal; the moments lower that metal by about 8 meV per Sr atom), fcc Ca and fcc Ag.", "Our list of phases has no other structure of this formula, so none was compared."], "structure": {"cell": {"a": 5.27, "b": 7.421, "c": 8.311, "beta": 107.87}, "sites": [["Sr", "1a", 0, 0, 0], ["Ca", "1b", 0, 0.5, 0], ["Ca", "2m", 0.3326, 0, 0.6638], ["Ca", "2n", 0.335, 0.5, 0.6682], ["Ag", "2j", 0.5, 0.2646, 0], ["Ag", "4o", 0.1691, 0.2585, 0.3421]], "relaxed_in": "r²SCAN", "before_relaxation": {"source": "a calculated one from the Alexandria database", "space_group": "P2/m", "cell": {"a": 5.287, "b": 7.563, "c": 8.328, "beta": 107.96}, "sites": [["Sr", "1a", 0, 0, 0], ["Ca", "1b", 0, 0.5, 0], ["Ca", "2m", 0.3333, 0, 0.6638], ["Ca", "2n", 0.3359, 0.5, 0.6683], ["Ag", "2j", 0.5, 0.2625, 0], ["Ag", "4o", 0.1671, 0.2575, 0.3415]]}}, "values": {"formation_energy_eV_per_atom": -0.263, "energy_above_hull_meV_per_atom": 41, "cohesive_energy_eV_per_atom": 2.72, "band_gap_eV": 0.0, "states_at_fermi_level_per_eV_per_atom": 0.81, "unenhanced_sommerfeld_coefficient_mJ_per_K2_per_mol_of_atoms": 1.91, "density_g_per_cm3": 5.02, "volume_Å3_per_atom": 25.78, "magnetic_order": "none", "dimensions_of_bonding": 3, "is_polar": false, "nearest_neighbours_Å": {"Ca–Ag": 3.14, "Sr–Ag": 3.29}, "neighbours": {"Sr": "8 Ag (4 at 3.29 and 4 at 3.32 Å) and 6 Ca (2 at 3.71, 2 at 3.73 and 2 at 3.76 Å)", "Ca1": "8 Ag (4 at 3.16 and 4 at 3.25 Å), 4 Ca (2 at 3.70 and 2 at 3.74 Å) and 2 Sr at 3.71 Å", "Ca2": "8 Ag (2 at 3.19, 4 at 3.26 and 2 at 3.31 Å), 4 Ca (1 at 3.67, 2 at 3.71 and 1 at 3.72 Å) and 2 Sr at 3.73 and 3.76 Å", "Ca3": "8 Ag at 3.14 to 3.19 Å and 6 Ca at 3.70 to 3.77 Å", "Ag1": "6 Ca (2 at 3.15, 2 at 3.16 and 2 at 3.31 Å), 2 Sr at 3.29 Å and 5 Ag (1 at 3.49, 2 at 3.76 and 2 at 3.79 Å)", "Ag2": "7 Ca at 3.14 to 3.26 Å, 1 Sr at 3.32 Å and 6 Ag at 3.58 to 3.84 Å"}, "lowest_mixture_of_other_formulas": [{"formula": "CaAg", "space_group": "Pnma", "share_of_atoms": 0.833, "formation_energy_eV_per_atom": -0.308, "structure_is_by_analogy": true}, {"formula": "SrAg", "space_group": "Pnma", "share_of_atoms": 0.167, "formation_energy_eV_per_atom": -0.29, "structure_is_from": "the Materials Project"}], "energy_above_that_mixture_meV_per_atom": 41}, "notes_on_the_results": {"notes": ["The CaAg in the mixture lies 2 meV per atom below a measured form, which is in space group Cmcm (COD 1509163).", "No lower state came from starting with parallel or opposed spins."]}, "run_times": {"relaxation_and_ground_state": ["The learned potential PET-MAD, first guess at the structure, which DFT may not use (12 atoms): 10 s on 4 vCPUs (Intel Xeon).", "r²SCAN single point, 2 runs (12 atoms): 15 s (120 k-points, light settings) and 34 s (36 k-points, spin-polarised) on 4 vCPUs (AMD EPYC).", "r²SCAN single point, 8 runs (12 atoms, 120 k-points, spin-polarised, light settings): 9 to 17 s each on 16 vCPUs, summing to 98 s.", "r²SCAN relaxation, 2 runs (12 atoms): 19 s (144 k-points, 7 steps) and 34 s (320 k-points, 5 steps) on 16 vCPUs (AMD EPYC).", "r²SCAN single point with band energies (12 atoms, 144 k-points, bands at 220 k-points): 19 s on 16 vCPUs (AMD EPYC).", "Together these used 49 vCPU-minutes."]}}